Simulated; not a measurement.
{"formula": "Eu2Si2O7", "space_group": "P2_1/c", "property": "effective masses", "method": {"name": "r²SCAN without spin–orbit coupling or phonons, as the bare bands' conductivity masses, averaged over each edge's carriers at 300 K", "program": "The DFT code and BoltzTraP2 26.3.1"}, "notes": ["A carrier's mass is the harmonic mean over directions.", "The distance to the next band is the least at one k-point, among the states within 0.1 eV of the edge.", "A density-of-states mass is that of one band with both spins which would hold as many carriers.", "Spin–orbit coupling on its heavy atoms can change the masses markedly.", "The moments are held in their order, which a real crystal may have lost at 300 K. Another order, even of nearly the same energy, can halve or double a heavy mass.", "Values are capped at 50 mₑ. A heavier mass is only rough, and the interpolation's noise can make it far too light.", "Coordinates of k are in the reciprocal axes of the conventional cell.", "The remaining notes are on the crystal's structure and ground state.", "The measured crystal that matches it was made under high pressure, and may be only metastable at normal pressure.", "A real form can lie above another if it is made at high pressure or temperature. DFT can also misrank two forms, as r²SCAN puts rutile above anatase, and hcp Co above bcc.", "r²SCAN puts Eu's filled 4f levels too high, which narrows the gap of a compound of divalent Eu or closes it, and its volume can be 5% too small. It also binds trivalent Eu too weakly, by about 0.6 eV for each Eu atom beyond its usual error, in our test against measurement.", "Beside the open 4f shell of trivalent Ce, Eu or Yb, the gap in r²SCAN usually opens at the 4f levels, and was 4 to 8 times too narrow in our tests on five oxides.", "r²SCAN can choose the wrong magnetic order, or give one to a crystal that really has none."], "caution": "Some of these results are doubtful; see the notes after them.", "structure": {"cell": {"a": 6.585, "b": 6.697, "c": 12.731, "beta": 108.81}, "sites": [["Eu", "4e", 0.0294, 0.106, 0.3624], ["Eu", "4e", 0.3539, 0.175, 0.156], ["Si", "4e", 0.2066, 0.5776, 0.3922], ["Si", "4e", 0.3989, 0.6719, 0.0865], ["O", "4e", 0.0009, 0.7225, 0.3346], ["O", "4e", 0.1578, 0.1069, 0.961], ["O", "4e", 0.2247, 0.0109, 0.5511], ["O", "4e", 0.2956, 0.5095, 0.293], ["O", "4e", 0.3027, 0.6751, 0.6571], ["O", "4e", 0.3705, 0.0853, 0.3417], ["O", "4e", 0.405, 0.7156, 0.4725]], "relaxed_in": "r²SCAN", "starting_structure": "a measured one from the Crystallography Open Database"}, "values": {"electron_mass_mₑ": "over 50", "electron_masses_by_direction_mₑ": {"at 3° from a": 28, "along b": "over 50", "at 3° from the normal to the ab plane": "over 50"}, "electron_density_of_states_mass_mₑ": 20, "effective_density_of_conduction_states_at_300_K_per_cm3": 2.2e+21, "conduction_bottom_at": "zone-boundary point k = (0.5, 0.5, 0)", "distance_to_the_next_conduction_band_of_its_spin_eV": 0.0, "distance_to_the_conduction_bottom_of_the_other_spin_eV": 3.93, "hole_mass_mₑ": 4.5, "hole_masses_by_direction_mₑ": {"at 2° from a": 2.2, "along b": 9.4, "at 2° from the normal to the ab plane": 9.5}, "hole_density_of_states_mass_mₑ": 3.1, "effective_density_of_valence_states_at_300_K_per_cm3": 1.4e+20, "valence_top_at": "zone-boundary point k = (0.5, 0, 0)", "distance_to_the_next_valence_band_of_its_spin_eV": 0.0, "distance_to_the_valence_top_of_the_other_spin_eV": 0.24}, "ground_state": {"method": "r²SCAN", "program": "dft", "energy_above_hull_meV_per_atom": 17, "magnetic_order": "ferromagnetic"}, "notes_on_the_results": {"notes": ["Electrons, whose edge lies at the zone-boundary point k = (0.5, 0.5, 0): 28.2 mₑ at 3° from a, 75 along b and 190 at 3° from the normal to the ab plane, with a harmonic mean of 55. Their density-of-states mass, that of one band with both spins which would hold as many carriers as all their valleys do, is 20.0 mₑ. Two bands of one spin meet at the edge, to within 5 meV. The other spin's edge lies about 3.93 eV higher.", "HSE06 puts the conduction bottom at zone-boundary point k = (0.5, 0, 0), so the electrons' masses may differ from these.", "The gap of these bands, 0.33 eV, is well under HSE06's, 2.77, so their edges may be other states than the real ones, or have other shapes.", "The remaining notes are on the crystal's structure and ground state.", "Another structure of this formula, one from the Materials Project in space group Pnma, lies 9 meV per atom below the crystal.", "Its Eu has a moment of about 6 μB, which marks it as trivalent, or nearly so. The real trivalent ion has no moment in its ground state, since its orbital moment, which is left out here, cancels its spin. r²SCAN also puts its one empty majority-spin 4f level at or just above the Fermi level, which closes any real gap or makes it far too narrow."], "on_the_method": {"known_error": "We have no test on magnets or on bands as narrow as its electrons' and holes', whose masses depend strongly on the functional, and whose real carriers often hop as small polarons."}}, "run_times": {"this_property": ["r²SCAN single point with band energies, 9 runs (44 atoms, 72 k-points, spin-polarised): from 35 s (bands at 1 k-point) to 4.7 min (bands at 160 k-points) on 16 vCPUs, summing to 20 min.", "BoltzTraP2, band interpolation and Boltzmann transport (44 atoms, 26 bands, 224 irreducible k-points): 9 s on 4 vCPUs (AMD EPYC).", "Together these used 5.2 vCPU-hours."]}}